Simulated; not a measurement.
{"formula": "SnTe5", "space_group": "C2/m", "property": "plasma frequency and Fermi velocity", "method": {"name": "r²SCAN+rVV10", "program": "The DFT code and BoltzTraP2 26.3.1", "known_error": "In our tests on 28 metals, its plasma frequencies missed the measured ones by 13% in the median and were mostly too high, most of all in the magnets Fe and FeSn, at 1.7 and 2.6 times the measured."}, "notes": ["BoltzTraP2 interpolated the bands from 516 irreducible k-points. The sums over the Fermi surface are at 300 K, without spin–orbit coupling. The plasma frequency is Drude's, unscreened. All electrons are taken to have one mean free path λ, which isn't calculated. Correlations that make electrons heavier are left out."], "caution": "The crystal's structure or ground state is in some doubt; see the notes after the results.", "values": {"plasma_frequency_eV": 1.69, "rms_fermi_velocity_1e5_m_per_s": 4.14, "resistivity_times_mean_free_path_1e-16_ohm_m2": 75.5, "lowest_plasma_frequency_eV": 1.57, "highest_plasma_frequency_eV": 1.79, "resistivity_times_mean_free_path_along_best_axis_1e-16_ohm_m2": 62.7, "resistivity_times_mean_free_path_along_worst_axis_1e-16_ohm_m2": 92.5}, "structure": {"cell": {"a": 13.623, "b": 4.165, "c": 7.114, "beta": 100.37}, "sites": [["Sn", "2a", 0, 0, 0], ["Te", "2d", 0, 0.5, 0.5], ["Te", "4i", 0.1359, 0, 0.3772], ["Te", "4i", 0.3666, 0, 0.1132]], "relaxed_in": "r²SCAN+rVV10", "starting_structure": "a calculated one from the Open Quantum Materials Database"}, "ground_state": {"method": "r²SCAN+rVV10", "program": "dft", "energy_above_hull_meV_per_atom": 60, "magnetic_order": "none"}, "notes_on_the_results": {"notes": ["The plasma frequency is 1.79 eV along b, 1.71 at 21° from [101] and 1.57 at 15° from [10−1], with a root mean square of 1.69. On their own k-mesh, these sums have 0.21 states per eV and atom at the Fermi level.", "The resistivity times λ is 62.7 × 10⁻¹⁶ Ω m² along b, 77.0 at 14° from the normal to the bc plane and 92.5 at 14° from c, with a harmonic mean of 75.5.", "The remaining notes are on the crystal's structure and ground state.", "The crystal's relaxation began in space group P-1 with 6 atoms in the primitive cell, and ended within 0.03 Å of the higher symmetry of space group C2/m.", "Another structure of this formula, one from Alexandria in space group P2/m, lies 17 meV per atom below the crystal."]}, "run_times": {"this_property": ["r²SCAN+rVV10 single point with band energies, 3 runs (6 atoms, 240 k-points): from 11 s (bands at 199 k-points) to 17 s (bands at 516 k-points) on 16 vCPUs (AMD EPYC), summing to 40 s.", "BoltzTraP2, band interpolation and Boltzmann transport, 2 runs (6 atoms, 4 bands): 3 s (199 irreducible k-points) and 3 s (516 irreducible k-points) on 4 vCPUs (Intel Xeon).", "Together these used 11 vCPU-minutes."]}}